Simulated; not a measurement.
{"formula": "Cu2ZnGeS4", "space_group": "Pmn2_1", "property": "Raman spectrum", "method": {"name": "harmonic modes at Γ, from force constants, Born charges and Raman tensors by perturbation theory in r²SCAN, with Placzek's formula for a powder's areas at 532 nm and 300 K, off resonance", "program": "The DFT code, with our own scripts for the modes, their symmetries and their areas", "known_error": "In our tests on 40 insulators, half of 110 measured Raman lines were met within 1.4%, and nine in ten within 7%; the line of largest area was the one that is measured strongest in 8 of 10 crystals (whose spectra we took from memory), and no efficiency was set against a measured one."}, "notes": ["Strongest means of largest area. Widths aren't calculated, and a narrow line may stand taller.", "Only a few kinds of bond are examined in naming a mode's motion, so it may also stretch others.", "Copper's filled 3d levels lie too high in r²SCAN, which often makes the gap far too narrow, so the electrons' response may be several times too large.", "Stability away from Γ wasn't calculated.", "The remaining notes are on the crystal's structure and ground state.", "A real form can lie above another if it is made at high pressure or temperature. DFT can also misrank two forms, as r²SCAN puts rutile above anatase, and hcp Co above bcc.", "r²SCAN puts Cu's and Ag's filled d levels too high, so such a compound's gap is typically 0.6 to 1.1 eV too narrow, and can close."], "caution": "Some of these results are doubtful; see the notes after them.", "values": {"lines_allowed_by_symmetry": 45, "strongest_line_cm-1": 339, "strongest_line_percent_of_area": 59, "strongest_line_efficiency_1e-9_per_cm_per_sr": 13000, "total_efficiency_1e-9_per_cm_per_sr": 23000, "lines": [{"frequency_cm-1": 63, "symmetry": "A2", "area_percent_of_strongest": "<1", "kinetic_energy_and_motion": "Cu 78%, S 22%"}, {"frequency_cm-1": 70, "symmetry": "A2", "area_percent_of_strongest": "<1", "kinetic_energy_and_motion": "Zn 47%, Ge 27%, S 25%"}, {"frequency_cm-1": 74, "symmetry": "A1", "area_percent_of_strongest": "<1", "kinetic_energy_and_motion": "Cu 50%, S 22%, Zn 20%"}, {"frequency_cm-1": 81, "symmetry": "B1", "area_percent_of_strongest": "<1", "kinetic_energy_and_motion": "Cu 44%, Zn 33%, S 15%"}, {"frequency_cm-1": 87, "symmetry": "A2", "area_percent_of_strongest": "<1", "kinetic_energy_and_motion": "Cu 85%"}, {"frequency_cm-1": 87, "symmetry": "B1", "area_percent_of_strongest": "<1", "kinetic_energy_and_motion": "Cu 85%"}, {"frequency_cm-1": 91, "symmetry": "B2", "area_percent_of_strongest": "<1", "kinetic_energy_and_motion": "Zn 44%, Cu 38%, S 16%"}, {"frequency_cm-1": 93, "symmetry": "A1", "area_percent_of_strongest": 2, "kinetic_energy_and_motion": "Cu 39%, Zn 35%, S 18%"}, {"frequency_cm-1": 101, "symmetry": "B2", "area_percent_of_strongest": "<1", "kinetic_energy_and_motion": "Cu 43%, Ge 30%, S 20%"}, {"frequency_cm-1": 103, "symmetry": "A2", "area_percent_of_strongest": "<1", "kinetic_energy_and_motion": "Cu 83%"}, {"frequency_cm-1": 113, "symmetry": "A1", "area_percent_of_strongest": "<1", "kinetic_energy_and_motion": "Zn 33%, Cu 27%, Ge 27%"}, {"frequency_cm-1": 113, "symmetry": "B2", "area_percent_of_strongest": "<1", "kinetic_energy_and_motion": "Zn 41%, Cu 34%"}, {"frequency_cm-1": 114, "symmetry": "B1", "area_percent_of_strongest": "<1", "kinetic_energy_and_motion": "Cu 78%"}, {"frequency_cm-1": 119, "symmetry": "A1", "area_percent_of_strongest": 1, "kinetic_energy_and_motion": "Cu 47%, Zn 25%, Ge 20%"}, {"frequency_cm-1": 144, "symmetry": "B2", "area_percent_of_strongest": "<1", "kinetic_energy_and_motion": "Cu 65%, Zn 30%"}, {"frequency_cm-1": 153, "symmetry": "B2", "area_percent_of_strongest": "<1", "kinetic_energy_and_motion": "Cu 43%, Ge 35%, S 15%"}, {"frequency_cm-1": 163, "symmetry": "A2", "area_percent_of_strongest": "<1", "kinetic_energy_and_motion": "Zn 37%, Ge 35%, S 19%"}, {"frequency_cm-1": 165, "symmetry": "A1", "area_percent_of_strongest": "<1", "kinetic_energy_and_motion": "Cu 45%, Ge 25%, Zn 17%"}, {"frequency_cm-1": 171, "symmetry": "B1", "area_percent_of_strongest": "<1", "kinetic_energy_and_motion": "Zn 36%, Ge 27%, Cu 25%"}, {"frequency_cm-1": 175, "symmetry": "A1", "area_percent_of_strongest": 2, "kinetic_energy_and_motion": "Cu 42%, Ge 29%, Zn 18%"}, {"frequency_cm-1": 183, "symmetry": "B2", "area_percent_of_strongest": "<1", "kinetic_energy_and_motion": "Ge 36%, Cu 30%, Zn 19%"}, {"frequency_cm-1": 245, "symmetry": "A2", "area_percent_of_strongest": 8, "kinetic_energy_and_motion": "S 78%, Cu 22%; stretches Cu–S"}, {"frequency_cm-1": 250, "symmetry": "B1", "area_percent_of_strongest": 6, "kinetic_energy_and_motion": "S 74%, Cu 20%; stretches Cu–S"}, {"frequency_cm-1": 263, "symmetry": "A1", "area_percent_of_strongest": 13, "kinetic_energy_and_motion": "S 77%; stretches Cu–S"}, {"frequency_cm-1": 270, "symmetry": "A2", "area_percent_of_strongest": "<1", "kinetic_energy_and_motion": "S 85%"}, {"frequency_cm-1": 273, "symmetry": "B2", "area_percent_of_strongest": "<1", "kinetic_energy_and_motion": "S 90%; stretches Cu–S"}, {"frequency_cm-1": 276, "symmetry": "B1", "area_percent_of_strongest": "<1", "kinetic_energy_and_motion": "S 90%; stretches Cu–S"}, {"frequency_cm-1": 281, "symmetry": "A2", "area_percent_of_strongest": 3, "kinetic_energy_and_motion": "S 85%; stretches Cu–S"}, {"frequency_cm-1": 287, "symmetry": "A1", "area_percent_of_strongest": 4, "kinetic_energy_and_motion": "S 83%"}, {"frequency_cm-1": 288, "symmetry": "B1", "area_percent_of_strongest": 2, "kinetic_energy_and_motion": "S 93%; stretches Cu–S"}, {"frequency_cm-1": 291, "symmetry": "B2", "area_percent_of_strongest": 2, "kinetic_energy_and_motion": "S 84%; stretches Cu–S"}, {"frequency_cm-1": 306, "symmetry": "A1", "area_percent_of_strongest": 2, "kinetic_energy_and_motion": "S 88%"}, {"frequency_cm-1": 308, "symmetry": "B1", "area_percent_of_strongest": 2, "kinetic_energy_and_motion": "S 87%; stretches Cu–S"}, {"frequency_cm-1": 309, "symmetry": "B2", "area_percent_of_strongest": 1, "kinetic_energy_and_motion": "S 84%"}, {"frequency_cm-1": 310, "symmetry": "A2", "area_percent_of_strongest": 2, "kinetic_energy_and_motion": "S 91%; stretches Cu–S"}, {"frequency_cm-1": 315, "symmetry": "B2", "area_percent_of_strongest": "<1", "kinetic_energy_and_motion": "S 83%"}, {"frequency_cm-1": 319, "symmetry": "A1", "area_percent_of_strongest": 1, "kinetic_energy_and_motion": "S 85%"}, {"frequency_cm-1": 339, "symmetry": "A1", "area_percent_of_strongest": 100, "kinetic_energy_and_motion": "S 99%; stretches Ge–S"}, {"frequency_cm-1": 348, "symmetry": "B2", "area_percent_of_strongest": "<1", "kinetic_energy_and_motion": "S 99%"}, {"frequency_cm-1": 359, "symmetry": "B1", "area_percent_of_strongest": 2, "kinetic_energy_and_motion": "S 74%, Ge 26%; stretches Ge–S"}, {"frequency_cm-1": 362, "symmetry": "A2", "area_percent_of_strongest": 2, "kinetic_energy_and_motion": "S 71%, Ge 29%; stretches Ge–S"}, {"frequency_cm-1": 373, "symmetry": "A1", "area_percent_of_strongest": 1, "kinetic_energy_and_motion": "S 73%, Ge 27%; stretches Ge–S"}, {"frequency_cm-1": 376, "symmetry": "B2", "area_percent_of_strongest": "<1", "kinetic_energy_and_motion": "S 71%, Ge 28%; stretches Ge–S"}, {"frequency_cm-1": 377, "symmetry": "A1", "area_percent_of_strongest": 3, "kinetic_energy_and_motion": "S 77%, Ge 23%; stretches Ge–S"}, {"frequency_cm-1": 385, "symmetry": "B2", "area_percent_of_strongest": 1, "kinetic_energy_and_motion": "S 74%, Ge 26%; stretches Ge–S"}], "optical_modes_by_where_symmetry_allows_them": {"Raman": "10A2", "Raman and infrared": "13A1 + 9B1 + 13B2"}, "mean_electronic_permittivity": 7.71}, "measured": ["Measured on Cu2ZnGeS4 (phase not stated): electronic permittivity 6.3 (Sellmeier extrapolation to infinite wavelength, spectroscopic ellipsometry)."], "structure": {"cell": {"a": 7.414, "b": 6.482, "c": 6.17}, "sites": [["Cu", "4b", 0.2492, 0.17, 0], ["Zn", "2a", 0, 0.3437, 0.4924], ["Ge", "2a", 0, 0.6672, 0.9924], ["S", "2a", 0, 0.341, 0.8723], ["S", "2a", 0, 0.678, 0.3571], ["S", "4b", 0.2441, 0.8379, 0.8686]], "relaxed_in": "r²SCAN", "starting_structure": "a calculated one from the Materials Project"}, "ground_state": {"method": "r²SCAN", "program": "dft", "energy_above_hull_meV_per_atom": 6, "magnetic_order": "none"}, "notes_on_the_results": {"notes": ["In the vibration at 339 cm⁻¹, with the largest move of an atom taken as 0.1 Å, the first-order changes of length include +0.07 to +0.11 Å for Ge–S (2.24 to 2.25 Å long), −0.05 to −0.02 Å for Cu–S (2.28 to 2.30 Å long, and changing most at 2.28) and −0.05 to 0.00 Å for Zn–S (2.32 to 2.36 Å long, and changing most at 2.34).", "With a least direct gap of only 0.91 eV in r²SCAN, the Raman strengths are rough, and in our test a gap of 1.2 eV gave ZnO the wrong strongest line. They grow fast as a gap narrows, so any error in the gap shows in them, and a laser of 2.33 eV that is near the real gap, or above it, gives other strengths, by resonance.", "Polar modes are given at their transverse frequencies, with only the Raman area that is scattered within about 15 cm⁻¹ of those. Their longitudinal and oblique waves scatter at other frequencies, up to 397 cm⁻¹, and are left out of the lines, the total and the shares.", "The remaining notes are on the crystal's structure and ground state.", "The crystal lies 6 meV per atom above another structure of this formula, one from our own calculations in space group I-4."]}, "run_times": {"this_property": ["r²SCAN DFPT Γ-point phonons, permittivity and Born charges with their ground state (16 atoms, 96 k-points, 294-point k-mesh for the density and further k-points of its own for the field's response): 3.4 min on 16 vCPUs (AMD EPYC).", "r²SCAN DFPT Raman tensors and χ⁽²⁾ with their ground state (16 atoms, 48 k-points, 504-point k-mesh for the density and further k-points of its own for the field's response): 24 min on 16 vCPUs (AMD EPYC).", "Together these used 7.3 vCPU-hours."]}}